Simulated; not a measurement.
{"material": "A free film of non-polar orthorhombic (Pbcn) HfO2 with (011) faces, 7 layers of cations thick, at its crystal's own lattice, bare", "series": ["A free film of non-polar orthorhombic (Pbcn) HfO2 with (011) faces, at its crystal's own lattice, bare. What changes is the thickness.", "A free film of HfO2 with faces that come from the fluorite cube's {110}, 7 layers of cations thick, at its crystal's own lattice, bare. What changes is the phase and its face.", "A free film of a compound in the phase non-polar orthorhombic (Pbcn) with (011) faces, 7 layers of cations thick, at its crystal's own lattice, bare. What changes is the compound."], "method": "Plane-wave PAW DFT in VASP 6.6.1, with static nuclei and a 600 eV cutoff, on a neutral periodic film of Hf14O28 with 14 Å of vacuum and a dipole correction. It was cut from the crystal's r²SCAN+rVV10 structure (indexed on a cell of 4.899, 5.708 and 5.204 Å at 90.0°, 90.0° and 90.0°), with a face of 4.899 × 7.725 Å at 90.0°. Energies are on a 2×1 k-mesh that is shifted off Γ. Levels are on a 2×2 one with Γ, which can miss a band's edge, and so are HSE06's energies, as differences from r²SCAN+rVV10's. One-shot HSE06 is HSE06's energy and levels on r²SCAN+rVV10's orbitals, without self-consistency. There is no vibrational energy, substrate or electrode. The learned potential PET-MAD, with an electrostatic term of ours, relaxed 956 arrangements of a face on 3 cuts of the crystal, with the inside held, and then 23 whole films. It also relaxed 11 starts made from the forms that like films take at another thickness or strain, in a smaller cell or in a like compound. With steps from PET-MAD, r²SCAN+rVV10 relaxed 1 structure. No larger cell was searched, and no other phase unless this film or a like one fell into it. Every atom was free, with no symmetry. The other functionals' values are single points on that structure and on its crystal's. By our own marks, a film keeps its phase if at most a twentieth of its middle layers' bonds break, as few are new, and as vectors they lie within 0.35 Å of the crystal's on average. A bond that moves by over 1.2 Å counts as broken.", "known_errors": ["r²SCAN+rVV10's bare surface energies, as means over Wulff shapes, against 17 measured on oxides, nearly all by calorimetry on powders: 28% off on average (our mark is 25%), and 7 are too large in size; the changes between them are 79% off (mark 50%), and 37 of 49 go the right way. This missed our marks. The measurements disagree too: monoclinic ZrO2 has 3.45 J/m² by its heat of solution (Radha et al., 2009), and 1.93 by that of adsorbing water (Drazin and Castro, 2015).", "r²SCAN+rVV10's shifts of the outer atoms, against 18 from diffraction on TiO2, Al2O3, MgO and ZnO: 64% off on average (our mark is 40%), and 12 are too large in size; 16 of 18 have the right sign. This missed our marks.", "The crystals' ionisation energies in HSE06, one-shot or self-consistent, against 9 from photoemission on oxides and GaN: 7% off on average (our mark is 10%), and 3 are too large in size; the changes between them are 71% off (mark 50%), and 24 of 27 go the right way. This missed our marks.", "A search with twice the effort, from another seed, found a lower form, by over 0.02 J/m², in 0 of 40 bare films that keep their phase. The largest gain was 0.00 J/m², or 0% of their mean surface energy.", "The records give the forms so found, but a film with no such start may have missed as much.", "In PBEsol, Quantum ESPRESSO's energies for each area differ from VASP's by 1.1% on average, in 82 of our bare films.", "On average over the 348 of our bare HfO2 films that had both, one-shot HSE06 differs from self-consistent HSE06 by 0.3% in the energy for each area, +0.05 eV (+0.6%) in the ionisation energy and +0.13 eV (+2.5%) in the gap.", "Another code, our DFT code, with its own PAW files, puts the polar, antipolar and tetragonal crystals' r²SCAN+rVV10 energies over the monoclinic's within 2.1 meV per cation of VASP's, and within 3.5%."], "thickness_at_the_crystal's_density_nm": 1.35, "r²SCAN+rVV10_phase": "Of the 54 bonds that its middle has as cut, it has broken 0, and it has made 2 new. As vectors they lie 0.16 Å from the crystal's. The coordination there is 5.9. So it keeps its phase.", "energies": {"about": "The film's energy over that of its crystal, for the area of its two faces, so it's their mean.", "surface_energy_J_per_m2": {"r²SCAN+rVV10": 2.062, "r²SCAN": 1.848, "PBEsol": 1.689, "LDA": 1.871, "one-shot HSE06": 1.703, "HSE06": 1.699, "spread_as_percent_of_the_main_value": 18}, "the_compound's_usual_phase": "monoclinic (P2₁/c)", "the_film's_energy_over_that_phase's_crystal_meV_per_cation": {"r²SCAN+rVV10": 816.4, "r²SCAN": 716.2, "PBEsol": 703.2, "LDA": 816.1, "one-shot HSE06": 640.2, "HSE06": 638.7}, "its_own_crystal's_part_of_that_meV_per_cation": {"r²SCAN+rVV10": 120.4, "r²SCAN": 92.7, "PBEsol": 133.1, "LDA": 184.9, "one-shot HSE06": 65.4, "HSE06": 65.5}}, "r²SCAN+rVV10_stress": {"about": "The film's stress beyond its crystal's, as the mean of its two faces. It's positive where a face would shrink, and x is along the cell's first axis.", "surface_stress_N_per_m": {"xx": -2.73, "yy": -0.95, "xy": -0.06}}, "levels_eV": {"the_top's_vacuum_over_the_bottom's": {"r²SCAN+rVV10": 0.0, "r²SCAN": 0.0, "PBEsol": 0.0, "LDA": 0.0, "HSE06": 0.0}, "about_the_edges": "Against the vacuum beside each face. The film's own edges are its last filled and first empty levels, wherever in the film they lie. The crystal's edges are those of the bulk, placed by the mean potential at the middle layers' cations, so they leave out surface states and confinement.", "the_film's_own_edges": {"r²SCAN+rVV10": {"top": {"ionisation_energy": 7.46, "electron_affinity": 2.67}, "bottom": {"ionisation_energy": 7.46, "electron_affinity": 2.67}, "gap": 4.8}, "one-shot HSE06": {"top": {"ionisation_energy": 8.23, "electron_affinity": 2.26}, "bottom": {"ionisation_energy": 8.23, "electron_affinity": 2.26}, "gap": 5.97}, "HSE06": {"top": {"ionisation_energy": 8.2, "electron_affinity": 2.37}, "bottom": {"ionisation_energy": 8.2, "electron_affinity": 2.37}, "gap": 5.84}}, "the_crystal's_edges": {"r²SCAN+rVV10": {"top": {"ionisation_energy": 7.97, "electron_affinity": 2.59}, "bottom": {"ionisation_energy": 7.98, "electron_affinity": 2.59}, "gap": 5.38}, "one-shot HSE06": {"top": {"ionisation_energy": 8.72, "electron_affinity": 2.12}, "bottom": {"ionisation_energy": 8.72, "electron_affinity": 2.12}, "gap": 6.6}, "HSE06": {"top": {"ionisation_energy": 8.72, "electron_affinity": 2.24}, "bottom": {"ionisation_energy": 8.72, "electron_affinity": 2.24}, "gap": 6.49}}}, "r²SCAN+rVV10_structure": {"about": "Coordinations are Hoppe's effective ones, with their weighted bond lengths. An anion's charge is Bader's, with its hydrogens'. A face's anions are those down to 1.2 Å under its outer layer of cations. As cut, each layer has cations at more than one height, and the spacings are between the layers' mean heights, not between single planes.", "space_group_within_0.05_A": "P-1", "its_cut_leaves_two_like_faces": true, "the_crystal": {"coordination": 5.9, "bond_A": 2.081, "bader_charge_e": 2.67, "anions": ["8 O on 3 cations at 2.09 Å, -1.33 e"]}, "layers_of_cations_from_the_top": {"coordination": [4.5, 5.6, 5.9, 5.8, 5.9, 5.6, 4.5], "bond_A": [2.01, 2.059, 2.084, 2.076, 2.084, 2.059, 2.01], "bader_charge_e": [2.56, 2.64, 2.66, 2.66, 2.66, 2.63, 2.56]}, "spacings_between_them_A": [1.564, 1.942, 1.954, 1.955, 1.942, 1.564], "their_changes_from_the_crystal's_percent": [-18.7, 1.0, 1.6, 1.7, 1.0, -18.7], "each_face's_anions_and_any_foreign_ones_inside": {"top": ["3 O on 2 cations at 1.97 Å, -1.25 e", "2 O on 3 cations at 2.06 Å, -1.31 e"], "bottom": ["3 O on 2 cations at 1.97 Å, -1.25 e", "2 O on 3 cations at 2.06 Å, -1.31 e"]}, "cell_A": [[4.899, 0.0, 0.0], [0.0, 7.725, 0.0], [0.0, 0.0, 27.0]], "fractional_positions": {"O": "0.8779 0.5820 0.7414; 0.2659 0.1905 0.7203; 0.7293 0.9794 0.7103; 0.2867 0.5917 0.6851; 0.7167 0.3370 0.6627; 0.2212 0.9129 0.6474; 0.7936 0.7105 0.6391; 0.2302 0.3112 0.6240; 0.7561 0.0667 0.5968; 0.2695 0.6443 0.5720; 0.7159 0.4512 0.5625; 0.2241 0.0305 0.5469; 0.7265 0.7913 0.5274; 0.2215 0.3675 0.5053; 0.7799 0.1847 0.4947; 0.2749 0.7609 0.4726; 0.7773 0.5218 0.4531; 0.2853 0.1011 0.4375; 0.7319 0.9080 0.4280; 0.2453 0.4855 0.4032; 0.7710 0.2411 0.3760; 0.2077 0.8418 0.3609; 0.7801 0.6394 0.3526; 0.2844 0.2154 0.3373; 0.7144 0.9606 0.3149; 0.2718 0.5729 0.2897; 0.7352 0.3618 0.2797; 0.1233 0.9705 0.2586", "Hf": "0.0463 0.3890 0.7025; 0.9814 0.7869 0.7019; 0.4939 0.1022 0.6635; 0.5013 0.5278 0.6251; 0.0011 0.8443 0.5825; 0.9880 0.2548 0.5623; 0.4894 0.5649 0.5058; 0.5121 0.9873 0.4941; 0.0133 0.2974 0.4377; 0.0003 0.7080 0.4175; 0.5000 0.0245 0.3749; 0.5071 0.4502 0.3364; 0.0197 0.7655 0.2980; 0.9548 0.1634 0.2975"}}, "run_times": ["a crystal's r²SCAN+rVV10 relaxation in VASP, with steps from PET-MAD, 3 runs (12 to 24 atoms): 415 to 482 s each on 16 vCPUs (AMD EPYC).", "a search of the faces with the learned potential PET-MAD, 3 runs (42 atoms): 162 to 559 s each on 16 vCPUs (AMD EPYC, Intel Xeon).", "a film's r²SCAN+rVV10 relaxation in VASP, with steps from PET-MAD (42 atoms): 275 s on 16 vCPUs (AMD EPYC).", "relaxations with the learned potential PET-MAD, 3 runs (42 atoms): 29 to 38 s each on 8 vCPUs (AMD EPYC, Intel Xeon).", "a film's single points in VASP, in r²SCAN+rVV10, r²SCAN, PBEsol and the LDA, with Bader's charges by critic2 (42 atoms): 400 s on 16 vCPUs (Intel Xeon).", "a film's one-shot HSE06 single point in VASP, after one in r²SCAN+rVV10 (42 atoms): 611 s on 16 vCPUs (AMD EPYC).", "a film's HSE06 single point in VASP, after one in r²SCAN+rVV10 (42 atoms): 4,156 s on 32 vCPUs (Intel Xeon).", "a crystal's single points in VASP, in r²SCAN+rVV10, r²SCAN, PBEsol and the LDA, with Bader's charges by critic2 (12 atoms): 131 s on 8 vCPUs (Intel Xeon).", "a crystal's one-shot HSE06 single point in VASP, after one in r²SCAN+rVV10, 3 runs (12 atoms): 89 to 192 s each on 8 vCPUs (AMD EPYC, Intel Xeon).", "a crystal's HSE06 single point in VASP, after one in r²SCAN+rVV10 (12 atoms): 507 s on 16 vCPUs (Intel Xeon).", "a crystal's single points in VASP, in r²SCAN+rVV10, r²SCAN, PBEsol and the LDA, with Bader's charges by critic2, 2 runs (12 atoms): 176 to 228 s each on 16 vCPUs (AMD EPYC).", "a crystal's HSE06 single point in VASP, after one in r²SCAN+rVV10, 2 runs (12 atoms): 583 to 905 s each on 32 vCPUs (AMD EPYC).", "a crystal's r²SCAN+rVV10 relaxation in VASP, with steps from PET-MAD, 6 runs (12 atoms): 264 to 519 s each on 8 vCPUs (AMD EPYC)."]}